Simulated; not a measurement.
{"formula": "Ag13(AsO4)3I4", "space_group": "P2_1/m", "property": "Bader charges", "method": {"name": "r²SCAN, with Bader's analysis of the density", "program": "our DFT code", "known_error": "In our tests on over 100 crystals, our DFT code's and VASP's mean charges of an element differed by 0.01 e in the median, and by about 0.3 e at most, in perchlorates, where our DFT code's match a calculation with all the electrons."}, "notes": ["Sites are numbered by element in the order of the structure's list, and are given only where an element's atoms differ by 0.05 e or more.", "A Bader charge is not an oxidation state: in a salt it's usually smaller, and in an alloy it also counts how the atoms share the space.", "Our own script averages the atoms' charges, and gives any maximum of the density on a bond between two like atoms of a non-metal or metalloid to those atoms.", "The values leave out spin–orbit coupling.", "The remaining notes are on the crystal's structure and ground state.", "r²SCAN puts Cu's and Ag's filled d levels too high, so such a compound's gap is typically 0.8 to 1.5 eV too narrow, and can close."], "structure": {"cell": {"a": 9.506, "b": 7.041, "c": 17.584, "beta": 90.43}, "sites": [["Ag", "2e", 0.0339, 0.25, 0.1132], ["Ag", "2e", 0.2804, 0.25, 0.8384], ["Ag", "2e", 0.943, 0.25, 0.4018], ["Ag", "4f", 0.0271, 0.5435, 0.7484], ["Ag", "4f", 0.2339, 0.029, 0.9774], ["Ag", "4f", 0.281, -0.0132, 0.4513], ["Ag", "4f", 0.3565, 0.0463, 0.6562], ["Ag", "4f", 0.3829, 0.5318, 0.1708], ["As", "2e", 0.0683, 0.25, 0.5725], ["As", "2e", 0.6844, 0.25, 0.1765], ["As", "2e", 0.9345, 0.25, 0.8962], ["O", "2e", 0.0327, 0.25, 0.8151], ["O", "2e", 0.0406, 0.25, 0.974], ["O", "2e", 0.1505, 0.25, 0.4864], ["O", "2e", 0.5094, 0.25, 0.1614], ["O", "2e", 0.7795, 0.25, 0.0943], ["O", "2e", 0.8936, 0.25, 0.5566], ["O", "4f", 0.1214, 0.0558, 0.6229], ["O", "4f", 0.1664, 0.5497, 0.103], ["O", "4f", 0.2675, 0.5514, 0.7741], ["I", "2e", 0.2108, 0.25, 0.2793], ["I", "2e", 0.4836, 0.25, 0.9525], ["I", "2e", 0.5425, 0.25, 0.4433], ["I", "2e", 0.6026, 0.25, 0.6866]], "relaxed_in": "r²SCAN", "starting_structure": "a calculated one from the Materials Project"}, "values": {"mean_charges_e": {"Ag": 0.56, "As": 2.76, "O": -1.2, "I": -0.28}, "charges_of_unlike_sites_e": {"Ag1": 0.62, "Ag2": 0.55, "Ag3": 0.63, "Ag4": 0.55, "Ag5": 0.57, "Ag6": 0.56, "Ag7": 0.49, "Ag8": 0.54, "I1": -0.26, "I2": -0.23, "I3": -0.36, "I4": -0.27}, "mean_basin_volumes_Å3": {"Ag": 19.9, "As": 7.9, "O": 14.0, "I": 34.6}}, "ground_state": {"method": "r²SCAN", "program": "our DFT code", "energy_above_hull_meV_per_atom": 8, "magnetic_order": "none"}, "run_times": {"this_property": ["Our DFT code, r²SCAN single point with Bader charges (64 atoms, 40 k-points): 1.9 min on 16 vCPUs (Intel Xeon)."]}}